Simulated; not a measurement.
{"formula": "Ag3GaAl4", "space_group": "Pmn2_1", "property": "orbital make-up of the electronic states", "method": {"name": "r²SCAN, with Löwdin's projections of the states", "program": "our DFT code", "known_error": "In our tests on 61 crystals, our DFT code and VASP agreed within 0.05 eV on a centre and 1 point on a share nine times in ten, but another choice of orbitals often changes a share by 10 to 60% of itself, and typically moves a centre by 0.1 eV, or by 0.3 for an early metal's d and 0.7 for a metal's p."}, "notes": ["Our DFT code projects the states on free atoms' orbitals, made orthogonal by Löwdin's method, and our own script averages over energy, so counts and shares are approximate.", "A shell's centre is the mean energy of the middle 80% of its filled states, over all its element's atoms, and its marks are the means around their 10% and 90% points. Its count includes its share of the bonds, so a formally empty shell has one too.", "Energies are from the Fermi level, and states are counted down to −12 eV, or −17 for Ga 4s, Ga 4p and Al 3p. A shell may have gaps between its marks, so its centre is a mean and needn't be a level. Weight in a distant band can pull a mark far out, and the centre too.", "Densities of states are of both spins, and are converged to about 5%, except beside narrow peaks and in dips. Those at the Fermi level are averaged over about 0.1 eV, so beside a steep edge they take in its tail.", "The rest of the states lies in shells that aren't named, such as most elements' outer s, or in no orbital, as between the atoms. Most metals' empty p shells aren't projected on, so their neighbours' counts and shares take in part of that weight."], "structure": {"cell": {"a": 8.193, "b": 4.655, "c": 7.3}, "sites": [["Ag", "2a", 0, 0.1138, 0], ["Ag", "4b", 0.1993, 0.1395, 0.3334], ["Ga", "2a", 0, 0.6268, 0.2104], ["Al", "2a", 0, 0.1244, 0.6274], ["Al", "2a", 0, 0.6105, 0.8316], ["Al", "4b", 0.1896, 0.6314, 0.5165]], "relaxed_in": "r²SCAN", "starting_structure": "a calculated one from the Alexandria database"}, "values": {"filled_shells": {"Ag 4d": {"electrons_per_atom": 9.7, "centre_eV": -5.79, "lower_mark_eV": -6.8, "upper_mark_eV": -4.5}, "Ga 4s": {"electrons_per_atom": 1.3, "centre_eV": -6.02, "lower_mark_eV": -9.4, "upper_mark_eV": -1.2}, "Ga 4p": {"electrons_per_atom": 2.3, "centre_eV": -3.58, "lower_mark_eV": -7.6, "upper_mark_eV": -0.6}, "Al 3p": {"electrons_per_atom": 2.2, "centre_eV": -4.04, "lower_mark_eV": -8.2, "upper_mark_eV": -0.7}}, "states_at_the_fermi_level_per_eV_per_atom": 0.33, "mean_states_per_eV_per_atom_in_ranges_from_the_fermi_level": {"−1.5 to 0 eV": 0.34, "−0.3 to 0 eV": 0.35, "0 to 0.3 eV": 0.32, "0 to 1.5 eV": 0.31}, "shares_at_the_fermi_level_percent": {"Al 3p": 49, "Ga 4p": 13, "Ag 4d": 8, "Ga 4s": 3, "the rest": 27}, "states_at_the_fermi_level_per_eV_per_atom_of_its_element": {"Ag 4d": 0.068, "Ga 4s": 0.092, "Ga 4p": 0.33, "Al 3p": 0.32}}, "ground_state": {"method": "r²SCAN", "program": "our DFT code", "energy_above_hull_meV_per_atom": 106, "magnetic_order": "none"}, "notes_on_the_results": {"notes": ["Within 1.5 eV of the Fermi level the density of states, per eV and atom and averaged over about 0.1 eV, is highest (0.37) at −0.35 eV. Within 1.5 eV of the Fermi level it is lowest (0.26) at +1.30 eV.", "The remaining notes are on the crystal's structure and ground state.", "The crystal's relaxation began in space group P2_1 with 16 atoms in the primitive cell, and ended within 0.03 Å of the higher symmetry of space group Pmn2_1."]}, "run_times": {"this_property": ["Our DFT code, r²SCAN single point with density of states (16 atoms, 200 k-points, 1,008-point k-mesh for the density of states): 2.9 min on 16 vCPUs (Intel Xeon)."]}}